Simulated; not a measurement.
{"formula": "Fr2CuI5", "space_group": "Fmmm", "property": "Bader charges", "method": {"name": "r²SCAN+rVV10, with Bader's analysis of the density", "program": "our DFT code", "known_error": "In our tests on over 100 crystals, our DFT code's and VASP's mean charges of an element differed by 0.01 e in the median, and by about 0.3 e at most, in perchlorates, where our DFT code's match a calculation with all the electrons."}, "notes": ["Sites are numbered by element in the order of the structure's list, and are given only where an element's atoms differ by 0.05 e or more.", "A Bader charge is not an oxidation state: in a salt it's usually smaller, and in an alloy it also counts how the atoms share the space.", "Our own script averages the atoms' charges, and gives any maximum of the density on a bond between two like atoms of a non-metal or metalloid to those atoms.", "The values leave out spin–orbit coupling.", "The remaining notes are on the crystal's structure and ground state.", "Nearly all the compounds of Fr from which the hull is built are copies of like elements' compounds, so a missing competing phase is likelier than usual.", "r²SCAN binds monovalent Cu in halides too weakly against divalent Cu and the metal, by 0.3 to 0.5 eV for each Cu atom in our tests against measurement. So it makes the real CuCl, CuBr and CuI unstable, and halides with less Cu too stable.", "The gap of a halide in r²SCAN+rVV10 is typically 25 to 35% too narrow, by our tests."], "values": {"mean_charges_e": {"Fr": 0.83, "Cu": 0.38, "I": -0.41}, "charges_of_unlike_sites_e": {"I1": -0.1, "I2": -0.42, "I3": -0.55}, "mean_basin_volumes_Å3": {"Fr": 45.2, "Cu": 22.0, "I": 51.4}}, "structure": {"cell": {"a": 9.362, "b": 12.275, "c": 12.92}, "sites": [["Fr", "8f", 0.25, 0.25, 0.25], ["Cu", "4a", 0, 0, 0], ["I", "4b", 0, 0, 0.5], ["I", "8h", 0, 0.2557, 0], ["I", "8i", 0, 0, 0.1887]], "relaxed_in": "r²SCAN+rVV10", "starting_structure": "a guess, made by putting other elements into another crystal's structure, with its cell estimated from like compounds, by learned potentials and a fit to DFT's volumes"}, "ground_state": {"method": "r²SCAN+rVV10", "program": "our DFT code", "energy_above_hull_meV_per_atom": 54, "magnetic_order": "none"}, "notes_on_the_results": {"notes": ["The remaining notes are on the crystal's structure and ground state.", "The crystal's relaxation began in space group Fmm2 with 8 atoms in the primitive cell, and ended within 0.03 Å of the higher symmetry of space group Fmmm."]}, "run_times": {"this_property": ["Our DFT code, r²SCAN+rVV10 single point with Bader charges (8 atoms, 105 k-points): 51 s on 4 vCPUs (Intel Xeon)."]}}